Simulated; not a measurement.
{"formula": "TiRhSb", "space_group": "F-43m", "property": "surface energy and band edges", "of": {"face": "(1 0 0)", "terminations": ["Rh, with TiSb at 1.53 Å beneath it as cut", "TiSb, with Rh at 1.53 Å beneath it as cut"]}, "method": {"name": "r²SCAN on a slab, with HSE06 for the band edges that are marked so", "program": "dft", "known_error": "In our tests on ten faces, ionisation energies were on average 0.4 eV off in HSE06 and 0.8 in r²SCAN, and up to 1.1 and 1.7 too low (MgO), and seven faces' affinities 0.3 and 0.4 eV off on average, and up to 0.9 and 1.2; the surface energy is untested."}, "notes": ["The band edges given are the crystal's own.", "The surface stress is rough: in our test on one face of a metal, it went from 0.8 to 1.9 N/m with the mesh and the thickness.", "The cut breaks 10.7 Rh–Sb (2.64 Å), 10.7 Ti–Rh (2.64 Å) and 10.7 Ti–Sb (3.05 Å) bonds per nm², for the two new faces together.", "The slab's two sides differ, so its energy and stress are their means, and any pair of numbers is in the order of the terminations.", "The slab is bare and stoichiometric. A learned potential (PET-OMat) chose its cut and starting positions, from which r²SCAN relaxed it, with its middle held. A reconstruction may have been missed.", "The values leave out spin–orbit coupling."], "caution": "Some of these results are doubtful; see the notes after them.", "values": {"mean_surface_energy_J_per_m2": 1.95, "ionisation_energy_eV": [4.44, 4.31], "electron_affinity_eV": [3.5, 3.37], "ionisation_energy_hse06_eV": [4.59, 4.46], "electron_affinity_hse06_eV": [3.11, 2.97], "work_function_eV": [3.84, 3.71], "mean_tensile_surface_stress_averaged_over_directions_N_per_m": 2.0, "outer_atoms_move_out_from_slab_middle_A": [{"Rh": -0.2}, {"Sb": 0.15, "Ti": -0.14}]}, "structure": {"cell": {"a": 6.105}, "sites": [["Ti", "4a", 0, 0, 0], ["Rh", "4c", 0.25, 0.25, 0.25], ["Sb", "4b", 0.5, 0.5, 0.5]], "relaxed_in": "r²SCAN", "starting_structure": "a calculated one from the Materials Cloud three-dimensional crystals database, as copied in the data set Massive Atomic Diversity", "slab": {"atoms": 21, "thickness_A": 21.4, "surface_cell": {"a": 4.32, "b": 4.32, "gamma": 90.0}}}, "ground_state": {"method": "r²SCAN", "program": "dft", "energy_above_hull_meV_per_atom": 0, "magnetic_order": "none"}, "notes_on_the_results": {"notes": ["The slab has no gap, because its faces have states of their own or charge passes between them. Moments or a larger reconstruction could open a gap and lower the energy.", "The band edges in HSE06 rest on its gap for the crystal, of 1.48 eV. In our tests on eight semiconductors of Ru or Ir, HSE06's gaps were 0.3 eV wider than measured on average, and r²SCAN's were the nearer in six.", "HSE06 was run on a mesh that is coarse for a slab with no gap, so its band edges are less sure.", "Another cut of this face gives 1.81 J/m².", "The remaining notes are on the crystal's structure and ground state.", "Without spin–orbit coupling, a narrow gap in r²SCAN of a compound of Sb, Te, Hg or Tl can be too wide as well as too narrow."]}, "run_times": {"this_property": ["The learned potential PET-OMat, first guess at the structure, which DFT may not use (3 atoms): 10 s on 4 vCPUs (AMD EPYC).", "The learned potential PET-OMat, screening and relaxations of candidate slabs, 3 runs (at most 128 atoms): from 20 s (1 face) to 91 s (7 faces) on 16 vCPUs (AMD EPYC), summing to 2.4 min.", "r²SCAN relaxation in a fixed cell, 6 runs (cell with vacuum): from 14 s (12 atoms, 36 k-points, 4 steps) to 1.9 min (15 atoms, 81 k-points, 4 steps) on 4 vCPUs, summing to 4.6 min.", "r²SCAN relaxation in a fixed cell, 4 runs (cell with vacuum): from 31 s (18 atoms, 81 k-points, 4 steps) to 1.7 min (42 atoms, 36 k-points, 2 steps) on 16 vCPUs (Intel Xeon), summing to 3.5 min.", "r²SCAN relaxation in a fixed cell (30 atoms, 36 k-points, cell with vacuum, 4 steps): 4 s on one H100 GPU.", "r²SCAN single point, 16 runs: from 13 s (3 atoms, 490 k-points) to 2.4 min (30 atoms, 81 k-points, cell with vacuum) on 4 vCPUs, summing to 12 min.", "r²SCAN single point, 6 runs (cell with vacuum): from 13 s (18 atoms, 169 k-points) to 94 s (42 atoms, 81 k-points) on 16 vCPUs, summing to 4.0 min.", "r²SCAN single point with band energies, 2 runs (cell with vacuum): 67 s (30 atoms, 35 k-points, bands at 26 k-points) and 2.4 min (42 atoms, 81 k-points, bands at 16 k-points) on 16 vCPUs (Intel Xeon).", "r²SCAN single point with band energies (3 atoms, 7×7×7 k-mesh, bands at 1 k-point): 5 s on 4 vCPUs (Intel Xeon).", "HSE06 single point with band energies (3 atoms, 7×7×7 k-mesh, bands at 3 k-points): 24 s on 16 vCPUs (Intel Xeon).", "HSE06 single point, 4 runs (cell with vacuum): from 52 s (21 atoms, 12 k-points) to 4.0 min (30 atoms, 16 k-points) on 16 vCPUs (Intel Xeon), summing to 7.0 min.", "Together these used 6.7 vCPU-hours and 4 s of an H100.", "These runs were for 4 cuts of its faces together."]}}